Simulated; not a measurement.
{"formula": "Tb7IrBr12", "space_group": "R-3", "property": "Mössbauer parameters", "of": {"nucleus": "193Ir"}, "method": {"name": "r²SCAN+rVV10", "program": "our DFT code", "known_error": "These runs use's own PAW data, which differ from the ground state's."}, "notes": ["Spin–orbit coupling is left out, which can move the gradients at and beside Ir. In our tests it moved some heavy elements' by next to nothing, and Bi's in Bi₂Se₃ by over half.", "The remaining notes are on the crystal's structure and ground state.", "Tb is calculated as trivalent, with its 4f electrons held in the core, so their moment and levels are left out. Its PAW file is pslibrary's, regenerated with an added f projector that was set by agreement with VASP."], "caution": "The crystal's structure or ground state is in some doubt; see the notes after the results.", "values": {"sites": {"Ir": {"isomer_shift_mm_per_s": 3.57, "quadrupole_splitting_mm_per_s": -0.11, "Vzz_1e21_V_per_m2": -0.74, "asymmetry": 0, "Vzz_axis": "along c"}}}, "structure": {"cell": {"a": 14.605, "c": 10.137}, "sites": [["Tb", "3a", 0, 0, 0], ["Tb", "18f", 0.0455, 0.1678, 0.3515], ["Ir", "3b", 0, 0, 0.5], ["Br", "18f", 0.0187, 0.5877, 0.1611], ["Br", "18f", 0.0489, 0.1781, 0.8427]], "relaxed_in": "r²SCAN+rVV10", "starting_structure": "a guess, made by putting other elements into another crystal's structure, and relaxing or resizing it with learned potentials"}, "ground_state": {"method": "r²SCAN+rVV10", "program": "our DFT code", "energy_above_hull_meV_per_atom": 4, "magnetic_order_without_4f_moments": "none"}, "notes_on_the_results": {"notes": ["The parameters are for atoms at rest. Velocities are for the γ ray of 73 keV. The splitting has the sign of eQVzz, for the ground level's tabulated quadrupole moment Q of +751 mb (Stone, IAEA, INDC(NDS)-0833, 2021).", "By Löwdin's projections in our DFT code, Ir's d orbitals hold 7.78 electrons, and dxy + dx²−y² − (dxz + dyz)/2 − dz² is 0.00, with z along the axis of Vzz. These counts move charge from anions to cations, so they compare only between sites with like neighbours, and to about 0.03 electron. A positive imbalance makes Vzz more positive, but uneven p orbitals, which aren't counted, often outweigh it.", "The isomer shift is against Ir metal, from the density at the nucleus by a straight line that is fitted to the measured shifts of 7 sites. So few sites make the known error itself unsure, and five of them are complex ions, which we calculated in salts of our own choice. Any hyperfine field from the 4f moments of Tb is left out.", "The remaining notes are on the crystal's structure and ground state.", "A further run in VASP shows that spin–orbit coupling may open, close or invert a gap in the ground state.", "In r²SCAN+rVV10, a gap as narrow as this crystal's is often half the real one, or less."]}, "run_times": {"this_property": ["Our DFT code, r²SCAN+rVV10 single point with electric field gradients (20 atoms, 4×4×4 k-mesh): 24 s on 4 vCPUs (Intel Xeon).", "Our DFT code, r²SCAN+rVV10 single point (20 atoms, 4×4×4 k-mesh): 25 s on 16 vCPUs (Intel Xeon).", "Together these used 8.3 vCPU-minutes."]}}